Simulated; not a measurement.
{"formula": "Fe4Ni5", "space_group": "I4/mmm", "property": "relaxed structure and formation energy", "method": {"name": "r²SCAN", "program": "dft", "known_error": "On magnetic metals in our tests, it missed measured formation enthalpies by 0.08 eV per atom and volumes by 2% on average. Its competing phases and elements may have used one too. Put on one zero, their energies agreed within 0.13 meV per atom in nine of ten, but about one magnetic run in fifty ended in another state."}, "notes": ["A learned potential took the relaxation's first steps, and DFT finished it. No distortion of lower symmetry was looked for, except any that an order of spins or orbitals brings, so the crystal may be unstable against one.", "The hull is built from a list of measured and predicted phases of these elements, in the same method. Most of those were relaxed by a learned potential and then loosely by DFT, which in a few left the potential's cell as it was.", "In our tests the cohesive energies of 22 transition metals missed by 0.4 eV per atom on average, and a compound carries its elements' errors in proportion.", "The states at the Fermi level are averaged over about 0.1 eV.", "A label such as Ni1 counts that element's sites, in the structure's order.", "The formation energy is relative to ferromagnetic bcc Fe and ferromagnetic fcc Ni.", "Our list of phases has no other structure of this formula, so none was compared.", "r²SCAN puts the magnetic metals Cr, Fe and Co too low in energy beside many of their compounds, so one that has been made can seem unstable, most of all where that element is among its competing phases. In our tests, the formation energies of CoSb, Co₂P, Zr₂Co, HfCo₂, FeGe, FeSi and Cr₃Si lay about 0.1 to 0.2 eV per atom above measured ones, but those of Pt's alloys with Cr or Fe (CrPt₃, FePt, FePt₃ and Fe₃Pt) lay about as far below.", "r²SCAN can give a metal moments that are too large, or that the real one lacks, and can choose the wrong order."], "values": {"formation_energy_eV_per_atom": -0.08, "energy_above_hull_meV_per_atom": 30, "cohesive_energy_eV_per_atom": 4.74, "band_gap_eV": 0.0, "states_at_fermi_level_per_eV_per_atom": 0.98, "unenhanced_sommerfeld_coefficient_mJ_per_K2_per_mol_of_atoms": 2.32, "density_g_per_cm3": 8.53, "volume_Å3_per_atom": 11.19, "magnetic_order": "ferromagnetic", "kind_of_order_is_decided_in_this_method": true, "net_moment_μB_per_formula_unit": 15.53, "dimensions_of_bonding": 3, "is_polar": false, "nearest_neighbours_Å": {"Fe–Ni": 2.46}, "neighbours": {"Fe": "7 Ni (4 at 2.46, 1 at 2.47 and 2 at 2.56 Å) and 5 Fe (4 at 2.56 and 1 at 2.67 Å) [cuboctahedron]", "Ni1": "4 Fe at 2.47 Å and 8 Ni at 2.48 Å [cuboctahedron]", "Ni2": "6 Fe (4 at 2.46 and 2 at 2.56 Å) and 6 Ni (2 at 2.48, 2 at 2.51 and 2 at 2.53 Å) [cuboctahedron]"}, "lowest_mixture_of_other_formulas": [{"formula": "FeNi", "space_group": "P4/mmm", "share_of_atoms": 0.778, "formation_energy_eV_per_atom": -0.105, "structure_is_from": "the Materials Project"}, {"formula": "FeNi3", "space_group": "Pm-3m", "share_of_atoms": 0.222, "formation_energy_eV_per_atom": -0.13, "structure_is_from": "the Materials Project"}], "energy_above_that_mixture_meV_per_atom": 30}, "structure": {"cell": {"a": 7.621, "c": 3.467}, "sites": [["Fe", "8i", 0.3248, 0, 0], ["Ni", "2a", 0, 0, 0], ["Ni", "8h", 0.3353, 0.3353, 0]], "relaxed_in": "r²SCAN", "before_relaxation": {"source": "a calculated one from the Alexandria database", "space_group": "I4/mmm", "cell": {"a": 7.669, "c": 3.455}, "sites": [["Fe", "8i", 0.3284, 0, 0], ["Ni", "2a", 0, 0, 0], ["Ni", "8h", 0.3345, 0.3345, 0]]}}, "notes_on_the_results": {"notes": ["The relaxed crystal is itself among the listed phases, one from Alexandria."]}, "run_times": {"relaxation_and_ground_state": ["The learned potential PET-OMat, first guess at the structure, which DFT may not use (9 atoms): 10 s on 4 vCPUs (AMD EPYC).", "r²SCAN single point, 5 runs (9 atoms): from 5 s (648 k-points, light settings) to 17 s (1,029 k-points, spin-polarised) on 4 vCPUs (AMD EPYC), summing to 58 s.", "r²SCAN single point, 13 runs (spin-polarised): from 8 s (9 atoms, 648 k-points, light settings) to 45 s (18 atoms, 324 k-points, light settings) on 16 vCPUs (AMD EPYC), summing to 4.1 min.", "r²SCAN relaxation, 4 runs (spin-polarised): from 10 s (9 atoms, 375 k-points, 5 steps) to 36 s (18 atoms, 192 k-points, 6 steps) on 16 vCPUs (AMD EPYC), summing to 96 s.", "r²SCAN single point (9 atoms, 648 k-points, spin-polarised, light settings): 28 s on 4 vCPUs (AMD EPYC).", "r²SCAN single point with band energies (9 atoms, 1,029 k-points, bands at 229 k-points, spin-polarised): 22 s on 16 vCPUs (AMD EPYC).", "Together these used 1.7 vCPU-hours."]}}